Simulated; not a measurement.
{"formula": "NiVO4", "space_group": "C2/m", "property": "effective masses", "method": {"name": "HSE06 without spin–orbit coupling or phonons, as the bare bands' conductivity masses, averaged over each edge's carriers at 300 K", "program": "dft"}, "notes": ["HSE06 can hold up moments and open a false gap in a compound that is really a metal, as many with one d electron or a mixed valence are.", "Coordinates of k are in the reciprocal axes of the conventional cell.", "The remaining notes are on the crystal's structure and ground state.", "r²SCAN+U can choose the wrong magnetic order, or give one to a crystal that really has none."], "caution": "Some of these results are doubtful; see the notes after them.", "structure": {"cell": {"a": 11.467, "b": 3.68, "c": 6.598, "beta": 106.67}, "sites": [["Ni", "4i", 0.2058, 0, 0.3141], ["V", "4i", 0.1039, 0, 0.7407], ["O", "4i", 0.0502, 0, 0.3488], ["O", "4i", 0.1393, 0, 0.9963], ["O", "4i", 0.2596, 0, 0.6487], ["O", "4i", 0.3674, 0, 0.3071]], "relaxed_in": "r²SCAN+U (U = 2.4 eV on Ni and 1 eV on V)", "starting_structure": "a calculated one from the Alexandria database"}, "values": {"electron_mass_mₑ": 0.69, "electron_mass_in_the_lightest_direction_mₑ": 0.28, "electron_mass_in_the_heaviest_direction_mₑ": 5.6, "electron_density_of_states_mass_mₑ": 0.82, "effective_density_of_conduction_states_at_300_K_per_cm3": 1.9e+19, "hole_mass_mₑ": 4.0, "hole_mass_in_the_lightest_direction_mₑ": 2.8, "hole_mass_in_the_heaviest_direction_mₑ": 8.5, "hole_density_of_states_mass_mₑ": 5.8, "effective_density_of_valence_states_at_300_K_per_cm3": 3.5e+20}, "ground_state": {"method": "r²SCAN+U", "program": "dft", "energy_above_hull_meV_per_atom": 125, "magnetic_order": "ferromagnetic", "kind_of_order_is_decided_in_this_method": false}, "notes_on_the_results": {"notes": ["Electrons at 300 K, from the DFT code's levels in HSE06, without spin–orbit coupling, which isn't set up here for magnets. The sums are on a k-mesh of 5,376 points, which is filled where there are carriers. HSE06's levels were found at 204 distinct points, and give a gap of 1.13 eV. The electrons lie in one valley at Γ.", "Over all their valleys, the conductivity mass is 0.28 mₑ along b, 1.59 at 3° from the normal to the bc plane and 5.63 at 3° from c, with a harmonic mean of 0.69. The density-of-states mass is 0.82 mₑ, and so the complexity factor is 1.3, which is that mass over the conductivity mass's harmonic mean in all three directions, both unrounded, to the power 3/2. Among the calculated states within 0.1 eV of the edge, the next band of its spin lies at least 0.39 eV higher at the same wavevector.", "The electrons' edge is of the majority spin. The density-of-states mass is that of one band with both spins which would hold as many carriers. In these bands the largest site moment is 0.92 μB, against r²SCAN+U's 1.06 μB. The masses are averaged over any magnetic domains, with the moments held in their order, which a real crystal may have lost at 300 K.", "Holes at 300 K, from the DFT code's levels in HSE06, without spin–orbit coupling, which isn't set up here for magnets. The sums are on a k-mesh of 1,920 points, which is filled where there are carriers. HSE06's levels were found at 536 distinct points, and give a gap of 1.12 eV. The holes lie in two valleys that take in k = (0.87, 0.37, 0.06) and the points equivalent to it.", "Over all their valleys, the conductivity mass is 2.79 mₑ at 32° from the normal to the ab plane, 3.73 along b and 8.46 at 32° from a, with a harmonic mean of 4.03. The density-of-states mass is 5.81 mₑ, and so the complexity factor is 1.7, which is that mass over the conductivity mass's harmonic mean in all three directions, both unrounded, to the power 3/2. Among the calculated states within 0.1 eV of the edge, the next band of its spin lies at least 0.03 eV lower at the same wavevector.", "The holes' edge is of the majority spin. The density-of-states mass is that of one band with both spins which would hold as many carriers. In these bands the largest site moment is 0.92 μB, against r²SCAN+U's 1.06 μB. The masses are averaged over any magnetic domains, with the moments held in their order, which a real crystal may have lost at 300 K.", "Real carriers in bands so narrow often hop as small polarons, which are left out.", "The remaining notes are on the crystal's structure and ground state.", "The magnetic order is undecided, since the lowest states are too close to rank with confidence.", "The crystal comes out as a metal with its U, which suits insulators: a U favours moments, and an order of charges or orbitals that would open a gap can be missed."], "on_the_method": {"known_error": "We have no test on magnets or on bands so narrow, and in our tests on 15 crystals without moments and with gaps over 1 eV, HSE06's electron masses were typically 10% from the measured ones, while holes' are less sure."}}, "run_times": {"this_property": ["HSE06 single point with band energies, 71 runs (12 atoms, 135 k-points, spin-polarised): from 2.0 min (bands at 1 k-point) to 17 min (bands at 11 k-points) on 16 vCPUs, summing to 7.8 h."]}}